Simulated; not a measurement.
{"formula": "Ti2Sn3O10", "space_group": "Cmm2", "property": "dielectric response", "method": {"name": "r²SCAN perturbation theory, at 0 K", "program": "dft", "known_error": "In our tests against measurements, in r²SCAN, electronic permittivities over 5, in transition metals' compounds, were typically 16% too high (12 crystals), and static ones over 40 were from 6 to 130% too high, the largest worst (8, mostly measured at room temperature)."}, "notes": ["The indices and the reflectance, at normal incidence, hold well below the gap and above the vibrations, and the polarisability is by Clausius and Mossotti's relation. A single permittivity is a mean over directions, and the single index and the reflectance follow from the mean electronic permittivity. The principal indices are listed lowest first, and the birefringence is their spread.", "Tensors have x along a and y in the plane of a and b, and a Born tensor is that of the atom at its site's listed position, with a row for each direction of the field. An element's sites are numbered in the structure's order.", "The listed frequencies are harmonic, at Γ and transverse, with each degenerate set given once. Stability away from Γ wasn't calculated.", "The static permittivity is for a cell that keeps its shape, so it leaves out any part from a piezoelectric strain.", "The values leave out spin–orbit coupling.", "The remaining notes are on the crystal's structure and ground state.", "The gap in r²SCAN is typically 20 to 30% too narrow, by our tests."], "values": {"static_permittivity": 88.8, "electronic_permittivity": 5.03, "ionic_permittivity": 83.7, "refractive_index": 2.24, "principal_refractive_indices": [2.17, 2.227, 2.331], "birefringence": 0.161, "reflectance_below_the_gap": 0.147, "electronic_polarisability_Å3_per_formula_unit": 23.5, "static_permittivity_tensor": [[58.7, 0, 0], [0, 183, 0], [0, 0, 25.0]], "electronic_permittivity_tensor": [[4.96, 0, 0], [0, 4.71, 0], [0, 0, 5.43]], "born_charges_e": [{"site": "Ti1", "mean": 5.81, "tensor": [[6.22, 0, 0], [0, 4.3, 0], [0, 0, 6.89]]}, {"site": "Ti2", "mean": 5.82, "tensor": [[6.26, 0, 0], [0, 4.34, 0], [0, 0, 6.88]]}, {"site": "Ti3", "mean": 6.08, "tensor": [[6.69, 0, 0], [0, 5.64, 0], [0, 0, 5.91]]}, {"site": "Ti4", "mean": 6.12, "tensor": [[5.74, 0, 0], [0, 6.74, 0], [0, 0, 5.88]]}, {"site": "Sn1", "mean": 4.48, "tensor": [[4.8, 0, 0], [0, 3.51, 0], [0, 0, 5.12]]}, {"site": "Sn2", "mean": 4.49, "tensor": [[4.44, 0, 0], [0, 3.19, 0], [0, 0, 5.84]]}, {"site": "Sn3", "mean": 4.65, "tensor": [[4.68, 0, 0], [0, 5.29, 0], [0, 0, 3.98]]}, {"site": "Sn4", "mean": 4.6, "tensor": [[3.99, 0, 0], [0, 4.88, 0], [0, 0, 4.92]]}, {"site": "Sn5", "mean": 4.58, "tensor": [[3.82, 0, 0], [0, 4.89, 0], [0, 0, 5.05]]}, {"site": "Sn6", "mean": 4.69, "tensor": [[4.27, 0, 0], [0, 4.93, 0], [0, 0, 4.88]]}, {"site": "O1", "mean": -2.52, "tensor": [[-4.12, 0, -0.12], [0, -1.35, 0], [-0.05, 0, -2.08]]}, {"site": "O2", "mean": -2.51, "tensor": [[-4.11, 0, 0.08], [0, -1.35, 0], [0.04, 0, -2.08]]}, {"site": "O3", "mean": -2.78, "tensor": [[-4.52, 0, 0.8], [0, -1.34, 0], [0.59, 0, -2.47]]}, {"site": "O4", "mean": -2.32, "tensor": [[-2.76, 0, 0.05], [0, -1.41, 0], [0, 0, -2.78]]}, {"site": "O5", "mean": -2.51, "tensor": [[-3.13, 0, -0.66], [0, -1.4, 0], [-0.59, 0, -3.01]]}, {"site": "O6", "mean": -2.69, "tensor": [[-1.33, 0, 0], [0, -3.31, 0.01], [0, 0.01, -3.44]]}, {"site": "O7", "mean": -2.51, "tensor": [[-1.39, 0, 0], [0, -3.04, -0.57], [0, -0.67, -3.1]]}, {"site": "O8", "mean": -2.52, "tensor": [[-1.39, 0, 0], [0, -3.11, -0.55], [0, -0.56, -3.06]]}, {"site": "O9", "mean": -2.52, "tensor": [[-1.38, 0, 0], [0, -3.03, 0.53], [0, 0.66, -3.16]]}, {"site": "O10", "mean": -2.78, "tensor": [[-1.33, 0, 0], [0, -4.53, 0.76], [0, 0.59, -2.49]]}], "infrared_active_frequencies_cm-1": [35, 66, 76, 82, 94, 107, 112, 128, 144, 168, 174, 186, 196, 197, 222, 225, 234, 235, 235, 243, 252, 259, 263, 272, 283, 291, 291, 293, 300, 306, 323, 324, 335, 336, 338, 349, 355, 381, 383, 405, 428, 442, 458, 461, 477, 478, 483, 484, 486, 503, 507, 535, 538, 551, 552, 559, 562, 563, 563, 574, 575, 583, 584, 599, 604, 607, 615, 621, 677, 681, 694, 703, 720, 733, 756, 769, 780], "permittivity_that_each_adds": [49.5, 7.47, 0.01, 0.0, 2.87, 2.26, 0.15, 0.0, 0.72, 0.02, 3.41, 0.05, 3.57, 0.22, 0.01, 0.73, 0.1, 0.45, 0.29, 2.59, 0.69, 0.09, 0.93, 0.05, 0.0, 0.01, 0.01, 0.06, 0.02, 0.0, 0.02, 0.47, 0.0, 0.05, 0.22, 1.19, 3.68, 0.0, 0.0, 0.0, 0.0, 0.06, 0.01, 0.24, 0.0, 0.0, 0.01, 0.01, 0.09, 0.14, 0.2, 0.07, 0.02, 0.01, 0.28, 0.0, 0.01, 0.03, 0.02, 0.01, 0.3, 0.0, 0.14, 0.0, 0.0, 0.0, 0.0, 0.15, 0.0, 0.01, 0.0, 0.0, 0.0, 0.0, 0.0, 0.0, 0.0], "other_optical_frequencies_cm-1": [132, 166, 179, 250, 256, 327, 335, 375, 397, 408], "highest_polar_longitudinal_frequency_cm-1": 781}, "structure": {"cell": {"a": 6.634, "b": 6.643, "c": 15.552}, "sites": [["Ti", "2a", 0, 0, 0], ["Ti", "2a", 0, 0, 0.1942], ["Ti", "2a", 0, 0, 0.5923], ["Ti", "2b", 0, 0.5, 0.4989], ["Sn", "2a", 0, 0, 0.3975], ["Sn", "2a", 0, 0, 0.7962], ["Sn", "2b", 0, 0.5, 0.0977], ["Sn", "2b", 0, 0.5, 0.2973], ["Sn", "2b", 0, 0.5, 0.692], ["Sn", "2b", 0, 0.5, 0.8984], ["O", "4d", 0.297, 0, 0.1965], ["O", "4d", 0.2971, 0, 0.9987], ["O", "4d", 0.3008, 0, 0.5899], ["O", "4d", 0.3058, 0, 0.7954], ["O", "4d", 0.3085, 0, 0.4012], ["O", "4e", 0, 0.1869, 0.0973], ["O", "4e", 0, 0.1912, 0.2928], ["O", "4e", 0, 0.191, 0.6906], ["O", "4e", 0, 0.1909, 0.9018], ["O", "4e", 0, 0.1989, 0.5008]], "relaxed_in": "r²SCAN", "starting_structure": "a calculated one from the Materials Project"}, "ground_state": {"method": "r²SCAN", "program": "dft", "energy_above_hull_meV_per_atom": 32, "magnetic_order": "none"}, "notes_on_the_results": {"notes": ["Of the 83.7 that the ions add to the mean permittivity, 49.5 comes from the vibration at 35 cm⁻¹ (kinetic energy 76% Ti and 20% Sn) and 7.47 from that at 66 cm⁻¹ (68% Ti and 25% Sn). The polar vibrations' mean frequency, weighted by what each adds and taken over inverse squares, is 44 cm⁻¹.", "The lowest optical vibration's kinetic energy is 76% Ti and 20% Sn, and the highest one's 99% O."]}, "run_times": {"this_property": ["r²SCAN DFPT Γ-point phonons, permittivity and Born charges with their ground state (30 atoms, 50 k-points, further k-points of its own for the field's response): 2.7 min on 16 vCPUs (AMD EPYC).", "r²SCAN DFPT Γ-point phonons with their ground state (30 atoms, 196 k-points): 5.3 min on 16 vCPUs (AMD EPYC).", "Together these used 2.1 vCPU-hours."]}}